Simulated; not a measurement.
{"series": "H that leaves one passivated site, to end in a nearby bond (at H104, a dangling bond on Ge, backed by three Ge) in a stack of Al₂O₃ on Ge(001), by the charge", "what_changes": "the charge", "about": "These values are gathered from the members' own records, and the series may have further members that aren't given here. A pair of members is compared in the methods that have both. The methods disagree on it if two put it in opposite orders, each by more than any stated margin, and it's otherwise too close to tell if one is within that margin. Signs are counted likewise. A percentage is null where the mean size is within the margin. Agreement between methods doesn't show that they're right.", "quantities": [{"quantity": "the barrier from the start, in eV", "methods_and_checks": [{"for": ["no added charge"], "about": "Plane-wave PAW DFT, with waves that fade out about a cutoff of 510 eV and end at 561, the one k-point (¼, ¼, ¼) and 0.01 eV of Gaussian smearing. A learned potential proposed each route, and r²SCAN and HSE06 each relaxed its ends and its elastic band, unless a member's note says otherwise. The other hybrids are single points on HSE06's path, and the other functionals on r²SCAN's. Each member has its own lowest route, so the partner atoms can differ, as well as what the series changes. A route has a start and an end. Each is this route's own local minimum, with the reactants or the products side by side, and their lowest form can lie well under it. Against 10 measured activation energies of H₂'s reaction with dangling bonds and of the H's loss, with zero-point terms, HSE06 was 0.35 eV off on average (16% of their size). That missed our marks, but beat predicting no change between like cases. The others' mean misses were: HISS 0.36 eV (17%), r²SCAN 0.39 eV (18%). At the Si and Ge of a channel, its barriers counted from H₂ in the gas were on average 0.33 eV too low (21%), and its energies to free an H atom 0.48 eV too high (18%). Some of the measured barriers count from H₂ dissolved in the oxide, which could move that first error by 0.1 eV (6%) either way. Those are all in Si, SiGe, SiC or SiO₂, and no other material's, passivant's or step's energy was checked. "}, {"for": ["+1"], "about": "Plane-wave PAW DFT, with waves that fade out about a cutoff of 510 eV and end at 561, the one k-point (¼, ¼, ¼) and 0.01 eV of Gaussian smearing. A learned potential proposed each route, and r²SCAN and HSE06 each relaxed its ends and its elastic band, unless a member's note says otherwise. The other hybrids are single points on HSE06's path, and the other functionals on r²SCAN's. Each member has its own lowest route, so the partner atoms can differ, as well as what the series changes. A route has a start and an end. Each is this route's own local minimum, with the reactants or the products side by side, and their lowest form can lie well under it. Against 10 measured activation energies of H₂'s reaction with dangling bonds and of the H's loss, with zero-point terms, HSE06 was 0.35 eV off on average (16% of their size). That missed our marks, but beat predicting no change between like cases. The others' mean misses were: HISS 0.36 eV (17%), r²SCAN 0.39 eV (18%). At the Si and Ge of a channel, its barriers counted from H₂ in the gas were on average 0.33 eV too low (21%), and its energies to free an H atom 0.48 eV too high (18%). Some of the measured barriers count from H₂ dissolved in the oxide, which could move that first error by 0.1 eV (6%) either way. Those are all in Si, SiGe, SiC or SiO₂, and no other material's, passivant's or step's energy was checked. For Al₂O₃ on Ge(001), the HSE06 barrier for holes from Ge into amorphous Al₂O₃, as a mean over its interfaces, is 0.90 eV (28%) under one laboratory's measurement. "}], "members": [{"member": "no added charge", "note": "It breaks Ge82–Ge90, Ge87–Ge93, Ge93–H243, Ge94–O131, Al123–O220, Al160–O234 and O207–Al209. It forms Ge82–Ge87, Ge90–H243, Ge93–O189, Al120–O207, Al147–O234 and O220–Al229. In HSE06 and r²SCAN the step between the relaxed ends differs from its name, as Ge87–Ge93 also breaks, Ge94–O131 also breaks and Ge93–O189 also forms. In HSE06 and r²SCAN H243 ends on Ge90 alone, and not midway in a bond. In HSE06 and r²SCAN an atom over 5 Å away moves by over 0.4 Å between the ends, so the energies may include a change in the stack itself. In HSE06 the path passes a well of at least 0.31 eV, so it is more than one step, and only one of its tops was climbed. In r²SCAN the path passes a well of at least 0.32 eV, so it is more than one step, and only one of its tops was climbed.", "HSE06": 1.24, "HISS": 1.62, "r²SCAN": 1.17, "RPBE": 0.79}, {"member": "+1", "note": "It breaks Ge87–Ge96, Ge93–H243 and Al123–O220. It forms Ge87–H243, Ge93–O189 and Ge96–H243. In HSE06 and r²SCAN the step between the relaxed ends differs from its name, as Ge93–O189 also forms. In HSE06 and r²SCAN the program warned that an end may lie above its minimum, which would make the barrier from it too low. In HSE06 the path from the end has to climb at least 0.90 eV out of a well past the top, which is more than its barrier. So no rate is given that way. In HSE06 the path passes a well of at least 0.90 eV, so it is more than one step, and only one of its tops was climbed. In HSE06 the path dips at least 0.90 eV under its start on that side of the top, so the barrier from that dip is higher. In r²SCAN the path from the end has to climb at least 0.84 eV out of a well past the top, which is more than its barrier. So no rate is given that way. In r²SCAN the path passes a well of at least 0.84 eV, so it is more than one step, and only one of its tops was climbed. In r²SCAN the path dips at least 0.79 eV under its start on that side of the top, so the barrier from that dip is higher.", "HSE06": 0.34, "HISS": 0.53}], "agreement": {"margin": 0.05, "all methods": {"on_each_member's_sign": {"agree": 2, "disagree": 0}, "on_each_pair's_order": {"agree": 1, "disagree": 0}}, "HISS against HSE06": {"on_each_member's_sign": {"agree": 2, "disagree": 0}, "on_each_pair's_order": {"agree": 1, "disagree": 0}, "mean_difference": 0.285, "mean_absolute_difference_as_percent_of_the_mean_size": 36.1, "mean_absolute_difference_in_changes_between_members_as_percent_of_their_mean_size": 21.1}}}, {"quantity": "the reverse barrier, in eV", "methods_and_checks": [{"for": ["no added charge"], "about": "Plane-wave PAW DFT, with waves that fade out about a cutoff of 510 eV and end at 561, the one k-point (¼, ¼, ¼) and 0.01 eV of Gaussian smearing. A learned potential proposed each route, and r²SCAN and HSE06 each relaxed its ends and its elastic band, unless a member's note says otherwise. The other hybrids are single points on HSE06's path, and the other functionals on r²SCAN's. Each member has its own lowest route, so the partner atoms can differ, as well as what the series changes. A route has a start and an end. Each is this route's own local minimum, with the reactants or the products side by side, and their lowest form can lie well under it. Against 10 measured activation energies of H₂'s reaction with dangling bonds and of the H's loss, with zero-point terms, HSE06 was 0.35 eV off on average (16% of their size). That missed our marks, but beat predicting no change between like cases. The others' mean misses were: HISS 0.36 eV (17%), r²SCAN 0.39 eV (18%). At the Si and Ge of a channel, its barriers counted from H₂ in the gas were on average 0.33 eV too low (21%), and its energies to free an H atom 0.48 eV too high (18%). Some of the measured barriers count from H₂ dissolved in the oxide, which could move that first error by 0.1 eV (6%) either way. Those are all in Si, SiGe, SiC or SiO₂, and no other material's, passivant's or step's energy was checked. "}, {"for": ["+1"], "about": "Plane-wave PAW DFT, with waves that fade out about a cutoff of 510 eV and end at 561, the one k-point (¼, ¼, ¼) and 0.01 eV of Gaussian smearing. A learned potential proposed each route, and r²SCAN and HSE06 each relaxed its ends and its elastic band, unless a member's note says otherwise. The other hybrids are single points on HSE06's path, and the other functionals on r²SCAN's. Each member has its own lowest route, so the partner atoms can differ, as well as what the series changes. A route has a start and an end. Each is this route's own local minimum, with the reactants or the products side by side, and their lowest form can lie well under it. Against 10 measured activation energies of H₂'s reaction with dangling bonds and of the H's loss, with zero-point terms, HSE06 was 0.35 eV off on average (16% of their size). That missed our marks, but beat predicting no change between like cases. The others' mean misses were: HISS 0.36 eV (17%), r²SCAN 0.39 eV (18%). At the Si and Ge of a channel, its barriers counted from H₂ in the gas were on average 0.33 eV too low (21%), and its energies to free an H atom 0.48 eV too high (18%). Some of the measured barriers count from H₂ dissolved in the oxide, which could move that first error by 0.1 eV (6%) either way. Those are all in Si, SiGe, SiC or SiO₂, and no other material's, passivant's or step's energy was checked. For Al₂O₃ on Ge(001), the HSE06 barrier for holes from Ge into amorphous Al₂O₃, as a mean over its interfaces, is 0.90 eV (28%) under one laboratory's measurement. "}], "members": [{"member": "no added charge", "note": "It breaks Ge82–Ge90, Ge87–Ge93, Ge93–H243, Ge94–O131, Al123–O220, Al160–O234 and O207–Al209. It forms Ge82–Ge87, Ge90–H243, Ge93–O189, Al120–O207, Al147–O234 and O220–Al229. In HSE06 and r²SCAN the step between the relaxed ends differs from its name, as Ge87–Ge93 also breaks, Ge94–O131 also breaks and Ge93–O189 also forms. In HSE06 and r²SCAN H243 ends on Ge90 alone, and not midway in a bond. In HSE06 and r²SCAN an atom over 5 Å away moves by over 0.4 Å between the ends, so the energies may include a change in the stack itself. In HSE06 the path passes a well of at least 0.31 eV, so it is more than one step, and only one of its tops was climbed. In r²SCAN the path passes a well of at least 0.32 eV, so it is more than one step, and only one of its tops was climbed.", "HSE06": 0.38, "HISS": 0.52, "r²SCAN": 0.33, "RPBE": 0.15}, {"member": "+1", "note": "It breaks Ge87–Ge96, Ge93–H243 and Al123–O220. It forms Ge87–H243, Ge93–O189 and Ge96–H243. In HSE06 and r²SCAN the step between the relaxed ends differs from its name, as Ge93–O189 also forms. In HSE06 and r²SCAN the program warned that an end may lie above its minimum, which would make the barrier from it too low. In HSE06 the path from the end has to climb at least 0.90 eV out of a well past the top, which is more than its barrier. So no rate is given that way. In HSE06 the path passes a well of at least 0.90 eV, so it is more than one step, and only one of its tops was climbed. In HSE06 the path dips at least 0.90 eV under its start on that side of the top, so the barrier from that dip is higher. In r²SCAN the path from the end has to climb at least 0.84 eV out of a well past the top, which is more than its barrier. So no rate is given that way. In r²SCAN the path passes a well of at least 0.84 eV, so it is more than one step, and only one of its tops was climbed. In r²SCAN the path dips at least 0.79 eV under its start on that side of the top, so the barrier from that dip is higher.", "HSE06": 0.11, "HISS": 0.13, "r²SCAN": 0.08}], "agreement": {"margin": 0.05, "all methods": {"on_each_member's_sign": {"agree": 2, "disagree": 0}, "on_each_pair's_order": {"agree": 1, "disagree": 0}}, "HISS against HSE06": {"on_each_member's_sign": {"agree": 2, "disagree": 0}, "on_each_pair's_order": {"agree": 1, "disagree": 0}, "mean_difference": 0.08, "mean_absolute_difference_as_percent_of_the_mean_size": 32.7, "mean_absolute_difference_in_changes_between_members_as_percent_of_their_mean_size": 44.4}, "r²SCAN against HSE06": {"on_each_member's_sign": {"agree": 2, "disagree": 0}, "on_each_pair's_order": {"agree": 1, "disagree": 0}, "mean_difference": -0.04, "mean_absolute_difference_as_percent_of_the_mean_size": 16.3, "mean_absolute_difference_in_changes_between_members_as_percent_of_their_mean_size": 7.4}}}, {"quantity": "the reaction energy, in eV", "methods_and_checks": [{"for": ["no added charge"], "about": "Plane-wave PAW DFT, with waves that fade out about a cutoff of 510 eV and end at 561, the one k-point (¼, ¼, ¼) and 0.01 eV of Gaussian smearing. A learned potential proposed each route, and r²SCAN and HSE06 each relaxed its ends and its elastic band, unless a member's note says otherwise. The other hybrids are single points on HSE06's path, and the other functionals on r²SCAN's. Each member has its own lowest route, so the partner atoms can differ, as well as what the series changes. A route has a start and an end. Each is this route's own local minimum, with the reactants or the products side by side, and their lowest form can lie well under it. Against 10 measured activation energies of H₂'s reaction with dangling bonds and of the H's loss, with zero-point terms, HSE06 was 0.35 eV off on average (16% of their size). That missed our marks, but beat predicting no change between like cases. The others' mean misses were: HISS 0.36 eV (17%), r²SCAN 0.39 eV (18%). At the Si and Ge of a channel, its barriers counted from H₂ in the gas were on average 0.33 eV too low (21%), and its energies to free an H atom 0.48 eV too high (18%). Some of the measured barriers count from H₂ dissolved in the oxide, which could move that first error by 0.1 eV (6%) either way. Those are all in Si, SiGe, SiC or SiO₂, and no other material's, passivant's or step's energy was checked. "}, {"for": ["+1"], "about": "Plane-wave PAW DFT, with waves that fade out about a cutoff of 510 eV and end at 561, the one k-point (¼, ¼, ¼) and 0.01 eV of Gaussian smearing. A learned potential proposed each route, and r²SCAN and HSE06 each relaxed its ends and its elastic band, unless a member's note says otherwise. The other hybrids are single points on HSE06's path, and the other functionals on r²SCAN's. Each member has its own lowest route, so the partner atoms can differ, as well as what the series changes. A route has a start and an end. Each is this route's own local minimum, with the reactants or the products side by side, and their lowest form can lie well under it. Against 10 measured activation energies of H₂'s reaction with dangling bonds and of the H's loss, with zero-point terms, HSE06 was 0.35 eV off on average (16% of their size). That missed our marks, but beat predicting no change between like cases. The others' mean misses were: HISS 0.36 eV (17%), r²SCAN 0.39 eV (18%). At the Si and Ge of a channel, its barriers counted from H₂ in the gas were on average 0.33 eV too low (21%), and its energies to free an H atom 0.48 eV too high (18%). Some of the measured barriers count from H₂ dissolved in the oxide, which could move that first error by 0.1 eV (6%) either way. Those are all in Si, SiGe, SiC or SiO₂, and no other material's, passivant's or step's energy was checked. For Al₂O₃ on Ge(001), the HSE06 barrier for holes from Ge into amorphous Al₂O₃, as a mean over its interfaces, is 0.90 eV (28%) under one laboratory's measurement. "}], "members": [{"member": "no added charge", "note": "It breaks Ge82–Ge90, Ge87–Ge93, Ge93–H243, Ge94–O131, Al123–O220, Al160–O234 and O207–Al209. It forms Ge82–Ge87, Ge90–H243, Ge93–O189, Al120–O207, Al147–O234 and O220–Al229. In HSE06 and r²SCAN the step between the relaxed ends differs from its name, as Ge87–Ge93 also breaks, Ge94–O131 also breaks and Ge93–O189 also forms. In HSE06 and r²SCAN H243 ends on Ge90 alone, and not midway in a bond. In HSE06 and r²SCAN an atom over 5 Å away moves by over 0.4 Å between the ends, so the energies may include a change in the stack itself. In HSE06 the path passes a well of at least 0.31 eV, so it is more than one step, and only one of its tops was climbed. In r²SCAN the path passes a well of at least 0.32 eV, so it is more than one step, and only one of its tops was climbed.", "HSE06": 0.87, "HISS": 1.09, "r²SCAN": 0.85, "RPBE": 0.65}, {"member": "+1", "note": "It breaks Ge87–Ge96, Ge93–H243 and Al123–O220. It forms Ge87–H243, Ge93–O189 and Ge96–H243. In HSE06 and r²SCAN the step between the relaxed ends differs from its name, as Ge93–O189 also forms. In HSE06 and r²SCAN the program warned that an end may lie above its minimum, which would make the barrier from it too low. In HSE06 the path from the end has to climb at least 0.90 eV out of a well past the top, which is more than its barrier. So no rate is given that way. In HSE06 the path passes a well of at least 0.90 eV, so it is more than one step, and only one of its tops was climbed. In HSE06 the path dips at least 0.90 eV under its start on that side of the top, so the barrier from that dip is higher. In r²SCAN the path from the end has to climb at least 0.84 eV out of a well past the top, which is more than its barrier. So no rate is given that way. In r²SCAN the path passes a well of at least 0.84 eV, so it is more than one step, and only one of its tops was climbed. In r²SCAN the path dips at least 0.79 eV under its start on that side of the top, so the barrier from that dip is higher.", "HSE06": 0.23, "HISS": 0.4}], "agreement": {"margin": 0.05, "all methods": {"on_each_member's_sign": {"agree": 2, "disagree": 0}, "on_each_pair's_order": {"agree": 1, "disagree": 0}}, "HISS against HSE06": {"on_each_member's_sign": {"agree": 2, "disagree": 0}, "on_each_pair's_order": {"agree": 1, "disagree": 0}, "mean_difference": 0.195, "mean_absolute_difference_as_percent_of_the_mean_size": 35.5, "mean_absolute_difference_in_changes_between_members_as_percent_of_their_mean_size": 7.8}}}, {"quantity": "the top's height over the separated reactants, with the site neutral, any molecule in the gas and any carrier at the band edge of Ge, in eV", "methods_and_checks": [{"for": ["no added charge"], "about": "Plane-wave PAW DFT, with waves that fade out about a cutoff of 510 eV and end at 561, the one k-point (¼, ¼, ¼) and 0.01 eV of Gaussian smearing. A learned potential proposed each route, and r²SCAN and HSE06 each relaxed its ends and its elastic band, unless a member's note says otherwise. The other hybrids are single points on HSE06's path, and the other functionals on r²SCAN's. Each member has its own lowest route, so the partner atoms can differ, as well as what the series changes. A route has a start and an end. Each is this route's own local minimum, with the reactants or the products side by side, and their lowest form can lie well under it. Against 10 measured activation energies of H₂'s reaction with dangling bonds and of the H's loss, with zero-point terms, HSE06 was 0.35 eV off on average (16% of their size). That missed our marks, but beat predicting no change between like cases. The others' mean misses were: HISS 0.36 eV (17%), r²SCAN 0.39 eV (18%). At the Si and Ge of a channel, its barriers counted from H₂ in the gas were on average 0.33 eV too low (21%), and its energies to free an H atom 0.48 eV too high (18%). Some of the measured barriers count from H₂ dissolved in the oxide, which could move that first error by 0.1 eV (6%) either way. Those are all in Si, SiGe, SiC or SiO₂, and no other material's, passivant's or step's energy was checked. "}, {"for": ["+1"], "about": "Plane-wave PAW DFT, with waves that fade out about a cutoff of 510 eV and end at 561, the one k-point (¼, ¼, ¼) and 0.01 eV of Gaussian smearing. A learned potential proposed each route, and r²SCAN and HSE06 each relaxed its ends and its elastic band, unless a member's note says otherwise. The other hybrids are single points on HSE06's path, and the other functionals on r²SCAN's. Each member has its own lowest route, so the partner atoms can differ, as well as what the series changes. A route has a start and an end. Each is this route's own local minimum, with the reactants or the products side by side, and their lowest form can lie well under it. Against 10 measured activation energies of H₂'s reaction with dangling bonds and of the H's loss, with zero-point terms, HSE06 was 0.35 eV off on average (16% of their size). That missed our marks, but beat predicting no change between like cases. The others' mean misses were: HISS 0.36 eV (17%), r²SCAN 0.39 eV (18%). At the Si and Ge of a channel, its barriers counted from H₂ in the gas were on average 0.33 eV too low (21%), and its energies to free an H atom 0.48 eV too high (18%). Some of the measured barriers count from H₂ dissolved in the oxide, which could move that first error by 0.1 eV (6%) either way. Those are all in Si, SiGe, SiC or SiO₂, and no other material's, passivant's or step's energy was checked. For Al₂O₃ on Ge(001), the HSE06 barrier for holes from Ge into amorphous Al₂O₃, as a mean over its interfaces, is 0.90 eV (28%) under one laboratory's measurement. "}], "members": [{"member": "no added charge", "note": "It breaks Ge82–Ge90, Ge87–Ge93, Ge93–H243, Ge94–O131, Al123–O220, Al160–O234 and O207–Al209. It forms Ge82–Ge87, Ge90–H243, Ge93–O189, Al120–O207, Al147–O234 and O220–Al229. In HSE06 and r²SCAN the step between the relaxed ends differs from its name, as Ge87–Ge93 also breaks, Ge94–O131 also breaks and Ge93–O189 also forms. In HSE06 and r²SCAN H243 ends on Ge90 alone, and not midway in a bond. In HSE06 and r²SCAN an atom over 5 Å away moves by over 0.4 Å between the ends, so the energies may include a change in the stack itself. In HSE06 the path passes a well of at least 0.31 eV, so it is more than one step, and only one of its tops was climbed. In r²SCAN the path passes a well of at least 0.32 eV, so it is more than one step, and only one of its tops was climbed.", "HSE06": 1.24, "HISS": 1.62, "r²SCAN": 1.17, "RPBE": 0.79}, {"member": "+1", "note": "It breaks Ge87–Ge96, Ge93–H243 and Al123–O220. It forms Ge87–H243, Ge93–O189 and Ge96–H243. In HSE06 and r²SCAN the step between the relaxed ends differs from its name, as Ge93–O189 also forms. In HSE06 and r²SCAN the program warned that an end may lie above its minimum, which would make the barrier from it too low. In HSE06 the path from the end has to climb at least 0.90 eV out of a well past the top, which is more than its barrier. So no rate is given that way. In HSE06 the path passes a well of at least 0.90 eV, so it is more than one step, and only one of its tops was climbed. In HSE06 the path dips at least 0.90 eV under its start on that side of the top, so the barrier from that dip is higher. In r²SCAN the path from the end has to climb at least 0.84 eV out of a well past the top, which is more than its barrier. So no rate is given that way. In r²SCAN the path passes a well of at least 0.84 eV, so it is more than one step, and only one of its tops was climbed. In r²SCAN the path dips at least 0.79 eV under its start on that side of the top, so the barrier from that dip is higher.", "HSE06": 0.84, "HISS": 0.89, "r²SCAN": 1.03}], "agreement": {"margin": 0.05, "all methods": {"on_each_member's_sign": {"agree": 2, "disagree": 0}, "on_each_pair's_order": {"agree": 1, "disagree": 0}}, "HISS against HSE06": {"on_each_member's_sign": {"agree": 2, "disagree": 0}, "on_each_pair's_order": {"agree": 1, "disagree": 0}, "mean_difference": 0.215, "mean_absolute_difference_as_percent_of_the_mean_size": 20.7, "mean_absolute_difference_in_changes_between_members_as_percent_of_their_mean_size": 82.5}, "r²SCAN against HSE06": {"on_each_member's_sign": {"agree": 2, "disagree": 0}, "on_each_pair's_order": {"agree": 1, "disagree": 0}, "mean_difference": 0.06, "mean_absolute_difference_as_percent_of_the_mean_size": 12.5, "mean_absolute_difference_in_changes_between_members_as_percent_of_their_mean_size": 65.0}}}]}